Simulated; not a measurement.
{"material": "Ta(110) on C-ended Ti₃AlC(001) (antiperovskite structure)", "family": "metal films on conducting carbides and nitrides", "design": {"metal": "Ta(110)", "substrate": "Ti3AlC(001):C"}, "interface": "Ta(110) on C-ended Ti₃AlC(001) (antiperovskite structure)", "metal_structure": "bcc", "model": "A clean film on a clean face, at 0 K. It is strained to a common cell with at least six of its atoms to a layer, and never to a smaller one or a multiple of that, even where the two lattices match, so it usually meets the face at many different sites. The work of adhesion is the work to part them, or twice the metal's surface energy if that is less. The contact angle follows from it by the Young–Dupré equation.", "method": "r²SCAN+rVV10 with PAW at 450 eV, in the DFT code. The learned potential PET-MAD searched for the face's reconstruction and the film's placing, and DFT relaxed the lowest that it found, with the ceramic's lower half held and the film's outer layers rigid. There is no dipole correction. Each material's crystal and surface energy, and an insulator's band edges, were calculated once beforehand, and aren't among this design's timed runs.", "check_against_measurements": {"summary": "The work of adhesion was compared with published wetting, mostly read at second hand (Samsonov 1980, Xiao 1996, Nicholas 1998, Frage 2002, and others). Nearly all is of liquid drops, whose works were divided by 0.78, the median ratio of the liquids' measured tensions to the calculated surface energies. Only six pairs on these crystals were scored, too few for a verdict. Changes between Ag, Cu, Co and Ni on TiN were 0.89 J/m² off, against 1.68 for predicting none. The one change of substrate was 2.7 J/m² off, against a single doubtful angle for Co on ZrN, so the least change is supported only for a change of metal. On TiN and TiC, Ag, Cu, Co and Sn came out 0.5 to 1.2 J/m² too high. Pairs that reacted in the laboratory or were disputed were left out, though some are allowed here, such as Co on TiC. The angle was not scored, and the height is unchecked. Those six are all on the rock salt structure. Two that were found later, Cu on Mo₂C and Ag on Ti₂SnC, were missed by 0.1 and 0.2 J/m². The second was calculated to wet fully, so its value is just twice silver's surface energy. The other structures are unchecked, as are films of Sb, Bi and compounds.", "properties": {"work of adhesion": {"bar": "missed, with an error in a change of 1.30 J/m² where at most 0.45 was allowed, on 4 independent changes where 8 were needed", "least_change_taken_as_resolved": "1.5 J/m²"}}}, "warnings": ["This face's ending names its highest atoms, or an ionic crystal's highest cation, which needn't make up its whole outer plane."], "work_of_adhesion_J_per_m2": 4.28, "work_to_part_J_per_m2": 4.28, "work_to_part_before_sides_relax_J_per_m2": 5.14, "work_to_part_by_PET_MAD_J_per_m2": 3.9, "given_back_as_sides_relax_J_per_m2": {"film": 0.23, "ceramic": 0.62}, "contact_angle_degrees": 60, "metal_surface_energy_J_per_m2": 2.86, "ceramic_surface_energy_mean_of_both_faces_J_per_m2": 2.25, "first_layer_above_highest_ceramic_atom_angstrom": 1.71, "first_layer_to_nearest_ceramic_atom": {"Ta–Ti": {"least_angstrom": 2.61, "mean_angstrom": 2.72, "film_atoms": 9, "film_atoms_near_the_least": 9, "near_means_within_angstrom": 0.35}, "Ta–Al": {"least_angstrom": 4.49, "mean_angstrom": 4.75, "film_atoms": 9, "film_atoms_near_the_least": 7, "near_means_within_angstrom": 0.35}, "Ta–C": {"least_angstrom": 2.19, "mean_angstrom": 2.5, "film_atoms": 9, "film_atoms_near_the_least": 6, "near_means_within_angstrom": 0.35}}, "in_the_top_angstrom_of_a_cell_of_the_bare_face": "1 C and 2 Ti", "area_angstrom2": 69.2, "film_principal_strains": [0.0308, -0.0281], "angle_as_laid_between_film_shortest_in_plane_bond_and_face_shortest_repeat_degrees": 0.0, "k_mesh": [3, 3, 1], "crystals": ["Ti₃AlC is indexed in Pm-3m, with a = 4.160 Å, as DFT relaxed it. It started from the Materials Project's entry mp-3271, which PET-MAD relaxed first."], "structure_relaxed_by_PET_MAD": {"cell_angstrom": [[8.321, 0.0, 0.0], [0.0, 8.321, 0.0], [0.0, 0.0, 26.591]], "elements": ["Ti", "Ti", "Ti", "Ti", "Al", "Al", "Al", "Al", "Ti", "Ti", "Ti", "Ti", "Ti", "Ti", "Ti", "Ti", "C", "C", "C", "C", "Ti", "Ti", "Ti", "Ti", "Al", "Al", "Al", "Al", "Ti", "Ti", "Ti", "Ti", "Ti", "Ti", "Ti", "Ti", "C", "C", "C", "C", "Ta", "Ta", "Ta", "Ta", "Ta", "Ta", "Ta", "Ta", "Ta", "Ta", "Ta", "Ta", "Ta", "Ta", "Ta", "Ta", "Ta", "Ta", "Ta", "Ta", "Ta", "Ta", "Ta", "Ta", "Ta", "Ta", "Ta", "Ta", "Ta", "Ta", "Ta", "Ta", "Ta", "Ta", "Ta", "Ta"], "positions_angstrom": [[2.08, 2.08, 5.5], [2.08, 6.24, 5.5], [6.24, 2.08, 5.5], [6.24, 6.24, 5.5], [8.321, 0.0, 5.611], [8.321, 4.16, 5.611], [4.16, 0.0, 5.611], [4.16, 4.16, 5.611], [2.08, 0.0, 7.549], [2.08, 4.16, 7.549], [6.24, 0.0, 7.549], [6.24, 4.16, 7.549], [0.0, 2.08, 7.549], [0.0, 6.24, 7.549], [4.16, 2.08, 7.549], [4.16, 6.24, 7.549], [2.08, 2.08, 7.549], [2.08, 6.24, 7.549], [6.24, 2.08, 7.549], [6.24, 6.24, 7.549], [2.074, 2.111, 9.622], [2.108, 6.171, 9.692], [6.223, 2.154, 9.691], [6.255, 6.221, 9.622], [-0.001, 0.004, 9.544], [-0.004, 4.164, 9.554], [4.157, 0.001, 9.551], [4.165, 4.163, 9.552], [1.814, -0.032, 11.558], [2.574, 4.072, 11.771], [6.512, 0.05, 11.572], [5.776, 4.261, 11.765], [8.281, 2.491, 11.716], [8.376, 5.839, 11.713], [4.111, 1.645, 11.692], [4.216, 6.691, 11.708], [2.014, 2.035, 11.707], [2.133, 6.113, 12.306], [6.203, 2.219, 12.329], [6.323, 6.3, 11.706], [12.733, 11.128, 14.064], [9.988, 10.18, 13.867], [15.385, 9.293, 14.049], [12.28, 13.832, 14.072], [9.63, 12.955, 14.076], [15.368, 12.021, 14.074], [12.512, 8.329, 14.081], [9.648, 15.677, 14.044], [15.019, 14.794, 13.866], [13.916, 10.149, 16.416], [11.129, 9.262, 16.397], [8.347, 8.32, 16.412], [13.887, 12.933, 16.401], [11.121, 12.029, 16.4], [8.373, 11.081, 16.377], [13.881, 15.701, 16.395], [11.092, 14.814, 16.413], [8.314, 13.881, 16.375], [12.505, 11.095, 18.761], [9.731, 10.171, 18.761], [15.278, 9.246, 18.761], [12.505, 13.869, 18.761], [9.731, 12.944, 18.761], [15.278, 12.02, 18.761], [12.505, 8.322, 18.761], [9.731, 15.718, 18.761], [15.278, 14.793, 18.761], [13.891, 10.171, 21.091], [11.118, 9.246, 21.091], [8.344, 8.322, 21.091], [13.891, 12.944, 21.091], [11.118, 12.02, 21.091], [8.344, 11.095, 21.091], [13.891, 15.718, 21.091], [11.118, 14.793, 21.091], [8.344, 13.869, 21.091]]}, "structure_relaxed_by_DFT": {"cell_angstrom": [[8.321, 0.0, 0.0], [0.0, 8.321, 0.0], [0.0, 0.0, 26.591]], "elements": ["Ti", "Ti", "Ti", "Ti", "Al", "Al", "Al", "Al", "Ti", "Ti", "Ti", "Ti", "Ti", "Ti", "Ti", "Ti", "C", "C", "C", "C", "Ti", "Ti", "Ti", "Ti", "Al", "Al", "Al", "Al", "Ti", "Ti", "Ti", "Ti", "Ti", "Ti", "Ti", "Ti", "C", "C", "C", "C", "Ta", "Ta", "Ta", "Ta", "Ta", "Ta", "Ta", "Ta", "Ta", "Ta", "Ta", "Ta", "Ta", "Ta", "Ta", "Ta", "Ta", "Ta", "Ta", "Ta", "Ta", "Ta", "Ta", "Ta", "Ta", "Ta", "Ta", "Ta", "Ta", "Ta", "Ta", "Ta", "Ta", "Ta", "Ta", "Ta"], "positions_angstrom": [[2.08, 2.08, 5.5], [2.08, 6.24, 5.5], [6.24, 2.08, 5.5], [6.24, 6.24, 5.5], [8.321, 0.0, 5.611], [8.321, 4.16, 5.611], [4.16, 0.0, 5.611], [4.16, 4.16, 5.611], [2.08, 0.0, 7.549], [2.08, 4.16, 7.549], [6.24, 0.0, 7.549], [6.24, 4.16, 7.549], [0.0, 2.08, 7.549], [0.0, 6.24, 7.549], [4.16, 2.08, 7.549], [4.16, 6.24, 7.549], [2.08, 2.08, 7.549], [2.08, 6.24, 7.549], [6.24, 2.08, 7.549], [6.24, 6.24, 7.549], [2.076, 2.099, 9.601], [2.118, 6.196, 9.695], [6.21, 2.122, 9.696], [6.252, 6.22, 9.6], [0.007, -0.001, 9.548], [0.002, 4.16, 9.528], [4.163, -0.0, 9.544], [4.164, 4.16, 9.512], [1.841, -0.058, 11.585], [2.535, 4.056, 11.732], [6.495, 0.055, 11.577], [5.804, 4.262, 11.728], [8.284, 2.459, 11.686], [8.371, 5.859, 11.689], [4.116, 1.671, 11.686], [4.223, 6.647, 11.682], [2.027, 2.024, 11.679], [2.121, 6.091, 12.272], [6.218, 2.228, 12.263], [6.308, 6.295, 11.677], [12.76, 11.13, 14.008], [10.028, 10.199, 13.839], [15.41, 9.256, 14.013], [12.219, 13.825, 14.006], [9.605, 12.971, 14.043], [15.378, 11.99, 14.041], [12.487, 8.318, 14.03], [9.574, 15.703, 14.024], [14.95, 14.763, 13.838], [13.914, 10.15, 16.366], [11.135, 9.245, 16.348], [8.331, 8.322, 16.369], [13.886, 12.929, 16.347], [11.102, 12.035, 16.349], [8.359, 11.076, 16.341], [13.852, 15.72, 16.347], [11.074, 14.813, 16.37], [8.306, 13.889, 16.341], [12.498, 11.097, 18.649], [9.724, 10.172, 18.649], [15.271, 9.248, 18.649], [12.498, 13.87, 18.649], [9.724, 12.946, 18.649], [15.271, 12.021, 18.649], [12.498, 8.323, 18.649], [9.724, 15.719, 18.649], [15.271, 14.795, 18.649], [13.884, 10.172, 20.979], [11.111, 9.248, 20.979], [8.337, 8.323, 20.979], [13.884, 12.946, 20.979], [11.111, 12.021, 20.979], [8.337, 11.097, 20.979], [13.884, 15.719, 20.979], [11.111, 14.795, 20.979], [8.337, 13.87, 20.979]]}, "notes_on_the_results": {"warnings": ["The ceramic's top, from which the height is taken, is at its highest C, and 0.41 Å above the bare face's. Of the atoms in its outer 1 Å, 2 of 4 C have risen by 0.40 to 0.41 Å, 6 of 8 Ti have risen by 0.13 to 0.18 Å and 2 of 4 C have sunk by 0.18 Å. The rest have kept their heights within 0.1 Å."]}, "run_times": ["search of a film's placings with PET-MAD (76 atoms): 54 s on 16 vCPUs (AMD EPYC).", "r²SCAN+rVV10 relaxation of a slab, 5 runs (36 to 76 atoms): 24 to 234 s each on 16 vCPUs (AMD EPYC, Intel Xeon)."]}